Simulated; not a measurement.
{"formula": "Sc6Ge2SiS3", "space_group": "C2/m", "property": "relaxed structure and formation energy", "method": {"name": "r²SCAN", "program": "dft", "known_error": "On compounds other than oxides and halides in our tests, it missed measured formation enthalpies by 0.06 eV per atom and volumes by 1.6% on average. Its competing phases and elements may have used any of our builds. Put on one zero, their energies agreed within 0.13 meV per atom in nine of ten, but about one magnetic run in fifty ended in another state."}, "notes": ["A learned potential took the relaxation's first steps, and DFT finished it. No distortion of lower symmetry was looked for, except any that an order of spins or orbitals brings, so the crystal may be unstable against one.", "The hull is built from a list of measured and predicted phases of these elements, in the same method. Most of those were relaxed by a learned potential and then loosely by DFT, which in a few left the potential's cell as it was.", "In our tests the cohesive energies of 22 transition metals missed by 0.4 eV per atom on average, and a compound carries its elements' errors in proportion.", "The states at the Fermi level are averaged over about 0.1 eV.", "A label such as Sc1 counts that element's sites, in the structure's order.", "Our list of phases has no other structure of this formula, so none was compared."], "values": {"formation_energy_eV_per_atom": -1.486, "energy_above_hull_meV_per_atom": 53, "cohesive_energy_eV_per_atom": 5.27, "band_gap_eV": 0.0, "states_at_fermi_level_per_eV_per_atom": 0.22, "unenhanced_sommerfeld_coefficient_mJ_per_K2_per_mol_of_atoms": 0.52, "density_g_per_cm3": 3.85, "volume_Å3_per_atom": 19.39, "magnetic_order": "none", "dimensions_of_bonding": 3, "is_polar": false, "nearest_neighbours_Å": {"Sc–Si": 2.67, "Sc–Ge": 2.69, "Sc–S": 2.69}, "neighbours": {"Sc1": "3 S at 2.69 Å and 3 Ge at 2.69 Å", "Sc2": "1 Si at 2.67 Å, 2 Ge at 2.69 Å and 3 S (2 at 2.69 and 1 at 2.70 Å)", "Sc3": "2 Si at 2.68 Å, 3 S at 2.69 Å and 1 Ge at 2.69 Å", "Ge": "6 Sc at 2.69 Å [octahedron]", "Si": "6 Sc (2 at 2.67 and 4 at 2.68 Å) [octahedron]", "S1 and S2": "6 Sc at 2.69 to 2.70 Å [SSc₆ octahedron]"}, "shortest_distances_of_other_pairs_Å": {"Sc–Sc": 3.75, "Ge–Si": 3.77, "Ge–Ge": 3.77, "Si–Si": 3.77}, "lowest_mixture_of_other_formulas": [{"formula": "Sc3GeS2", "space_group": "Immm", "share_of_atoms": 0.75, "formation_energy_eV_per_atom": -1.76, "structure_is_from": "Alexandria"}, {"formula": "ScSi", "space_group": "Cmcm", "share_of_atoms": 0.167, "formation_energy_eV_per_atom": -0.87, "structure_is_from": "the Materials Project"}, {"formula": "ScGe", "space_group": "Cmcm", "share_of_atoms": 0.083, "formation_energy_eV_per_atom": -0.895, "structure_is_from": "the Materials Project"}], "energy_above_that_mixture_meV_per_atom": 53}, "structure": {"cell": {"a": 16.652, "b": 3.77, "c": 7.66, "beta": 104.53}, "sites": [["Sc", "4i", 0.1666, 0, 0.5831], ["Sc", "4i", 0.1659, 0, 0.0827], ["Sc", "4i", 0.4998, 0, 0.2485], ["Ge", "4i", 0.3334, 0, 0.6671], ["Si", "2a", 0, 0, 0], ["S", "2c", 0, 0, 0.5], ["S", "4i", 0.3333, 0, 0.1668]], "relaxed_in": "r²SCAN", "before_relaxation": {"source": "a calculated one from the Alexandria database", "space_group": "C2/m", "cell": {"a": 16.664, "b": 3.771, "c": 7.661, "beta": 105.11}, "sites": [["Sc", "4i", 0.1653, 0, 0.5851], ["Sc", "4i", 0.1665, 0, 0.0806], ["Sc", "4i", 0.4988, 0, 0.2488], ["Ge", "4i", 0.3333, 0, 0.6667], ["Si", "2a", 0, 0, 0], ["S", "2c", 0, 0, 0.5], ["S", "4i", 0.3332, 0, 0.1665]]}}, "notes_on_the_results": {"notes": ["Through its 3 S, each Sc shares edges with 3 Sc, and corners with 9 Sc (Sc–S–Sc 89 to 180°). That count leaves out Ge and Si.", "The formation energy is relative to hcp Sc (ferromagnetic in r²SCAN, unlike the real metal; the moments lower that metal by about 40 meV per Sc atom), diamond Ge, diamond Si and orthorhombic S₈.", "No lower state came from starting with parallel spins."]}, "run_times": {"relaxation_and_ground_state": ["The learned potential PET-MAD, first guess at the structure, which DFT may not use (12 atoms): 10 s on 4 vCPUs (AMD EPYC).", "r²SCAN single point, 2 runs (12 atoms): 14 s (36 k-points, spin-polarised) and 14 s (160 k-points, light settings) on 4 vCPUs (AMD EPYC).", "r²SCAN single point, 3 runs (12 atoms): from 9 s (160 k-points, spin-polarised, light settings) to 11 s (450 k-points) on 16 vCPUs (AMD EPYC), summing to 30 s.", "r²SCAN relaxation, 2 runs (12 atoms): 12 s (160 k-points, 5 steps) and 23 s (450 k-points, 3 steps) on 16 vCPUs (AMD EPYC).", "r²SCAN single point with band energies (12 atoms, 192 k-points, bands at 282 k-points): 14 s on 16 vCPUs (AMD EPYC).", "Together these used 24 vCPU-minutes."]}}